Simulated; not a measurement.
{"title": "The residual resistivity of ZrN (rock salt) with Cu on sites of Zr, 12.0 for each 100 of all its sites, which is 24% of its Zr sites", "composition, at.%": {"Zr": 38.0, "N": 50.0, "Cu": 12.0}, "the perfect crystal": "ZrN (rock salt), Fm-3m (225)", "series": ["The residual resistivity of ZrN (rock salt) with Cu on sites of Zr", "The residual resistivity of ZrN (rock salt) with defects, about 12 for each 100 of all the crystal's sites", "The residual resistivity of nitrides with Cu on sites of the other element, about 12 for each 100 of all the crystal's sites"], "method": "The Kubo–Greenwood formula, summed by our own script on the levels and velocities of plane-wave PAW DFT in VASP 6.6.1, in r²SCAN, PBEsol and LDA, all on structures that PBEsol relaxed at 520 eV on 2×2×2 k-points. Each method has one self-consistent run on each cell, on 8 other inequivalent k-points, at 400 eV, with a Gaussian smearing of 0.1 eV and the PBE PAW datasets N, Cu and Zr_sv. The runs have no spin, and no moments were tried. A periodic cell conducts perfectly by itself, so each one's conductivity, as a mean over directions, was summed with an added scattering rate η of 0.1 to 0.5 eV (a Lorentzian's half width), and fitted to 1/(ρ + aη) + cη. The result is the cells' mean ρ, and the extrapolation is our own. The atoms are at rest, so it leaves out phonons, as well as grain boundaries, surfaces, spin–orbit coupling and localisation beyond the cell.", "structures found by": "Three supercells of different shapes each had 104 Zr and 104 N sites. In each, 25 random Zr atoms were replaced by Cu. Each cell was shaken and relaxed on the learned potential PET-MAD, and PBEsol then relaxed its atoms and its cell. The disorder is frozen in, and wasn't annealed. We didn't calculate whether the crystal would hold so much, or would hold it in this form, so a real film may instead have other defects, clusters or a second phase.", "our tests": "We compared about 680 of our results with about 3 defects for each 100 sites, in PBEsol, with the dilute limit by another method and program, which they needn't match exactly. In hosts with ample carriers, about 530 defects with no spin gave a median of 0.99 times that limit, with four fifths between 0.78 and 1.22 times, and all between 0.3 and 2.5. Another 70 weak scatterers, whose limit is under 5 µΩ·cm, gave 0.8 to 2.3 times, and 34 that were run with spin 0.2 to 1.9. In semimetals and other hosts with few carriers, 46 gave 0.1 to 3.3 times. That leaves out the cases that we call unresolved and ten whose guests lay in another place, and no larger amount was compared. The functionals share these errors, so their spread is no bound on them.", "lab check": "This method narrowly passed its lab check on crystals. r²SCAN (or PBEsol, for three with moments) was off by a factor of 1.32 on average, where our limit for passing is 1.35, against the measured residual resistivities of 21 crystals with 2 to 26% of vacancies or solutes. It gave 0.6 to 1.3 times the measured value, but 3.5 times for one nitride whose perfect crystal is unstable. It put in the right order all ten pairs that differ only in amount, and whose measured values differ by over 20%. None had interstitials or exchanged atoms, and none was of NiAl, TiN, Ru, Mo, Rh or Ir.", "doubts": ["Some of these results are doubtful; see the notes after them."], "results": {"r²SCAN": {"the residual resistivity, in µΩ·cm": 242, "the same from each cell alone, µΩ·cm": [244, 256, 226], "the same from η of 0.2 to 0.6 eV, µΩ·cm": 250, "the same for the perfect crystal, which should give zero, µΩ·cm": 0.1, "states at the Fermi level, per eV and atom": 0.16, "the perfect crystal's states there": 0.31}, "PBEsol": {"the residual resistivity, in µΩ·cm": 225, "the same from each cell alone, µΩ·cm": [238, 231, 207], "the same from η of 0.2 to 0.6 eV, µΩ·cm": 233, "the same for the perfect crystal, which should give zero, µΩ·cm": 0.1, "states at the Fermi level, per eV and atom": 0.17, "the perfect crystal's states there": 0.32}, "LDA": {"the residual resistivity, in µΩ·cm": 224, "the same from each cell alone, µΩ·cm": [237, 228, 206], "the same from η of 0.2 to 0.6 eV, µΩ·cm": 232, "the same for the perfect crystal, which should give zero, µΩ·cm": 0.1, "states at the Fermi level, per eV and atom": 0.17, "the perfect crystal's states there": 0.32}}, "the methods' range, as % of their mean": 8, "the resistivity over the number of defects for each 100 of all the sites, µΩ·cm": {"r²SCAN": 20, "PBEsol": 19, "LDA": 19}, "each element's rough share of the states at the Fermi level within the atoms' spheres, in r²SCAN, %": {"Zr": 71, "N": 19, "Cu": 10}, "the relaxed cells, in PBEsol": {"density, g/cm³": 6.85, "the perfect crystal's density, g/cm³": 7.4, "swelling over the perfect crystal with as many sites, % by volume (unsure by 0.5 points or more)": 1.1, "the largest principal strain of any cell against the perfect crystal, at equal volumes, % (unsure by up to 2 points)": 0.6, "rms move of the atoms from their sites, Å": 0.43, "shortest and typical distance from an atom of the first element to the nearest of the second, Å": {"Cu–Cu": [2.35, 2.56], "Cu–Zr": [2.65, 2.75], "Cu–N": [1.81, 1.89], "Zr–Zr": [3.06, 3.16], "Zr–N": [2.05, 2.17], "N–N": [2.85, 3.01]}}, "the first cell": {"vectors, Å": [[6.86, -9.123, 6.916], [-11.406, -6.828, -0.008], [4.543, -6.81, -11.453]], "atoms, Å": [["N", -2.0, -18.04, -4.39], ["N", -2.27, -9.05, -9.22], ["N", 6.86, -16.1, -2.12], ["N", 9.26, -13.59, -2.14], ["N", 0.04, -18.14, -2.3], ["N", 2.35, -11.53, -6.91], ["N", 4.63, -9.02, -6.86], ["N", -4.6, -13.65, -6.89], ["N", 0.14, -15.88, -4.6], ["N", 2.07, -13.63, -4.8], ["N", 4.39, -11.2, -4.6], ["N", -4.75, -15.67, -4.57], ["N", 2.3, -15.99, -2.47], ["N", 4.4, -13.67, -2.43], ["N", 6.88, -11.19, -2.15], ["N", -2.28, -15.86, -2.17], ["N", -4.58, -9.09, -6.91], ["N", 4.64, -16.1, -0.16], ["N", 6.99, -13.59, 0.21], ["N", -2.31, -18.15, -0.01], ["N", -2.3, -11.32, -7.14], ["N", -0.16, -8.94, -6.86], ["N", 2.28, -6.65, -7.02], ["N", -6.95, -11.32, -6.91], ["N", -2.32, -13.5, -4.55], ["N", 0.14, -11.4, -4.39], ["N", 2.26, -9.21, -4.47], ["N", 4.6, -6.72, -4.59], ["N", -4.76, -11.29, -4.44], ["N", -0.17, -13.64, -2.44], ["N", 2.32, -11.3, -2.3], ["N", 4.55, -9.07, -2.32], ["N", -4.62, -13.58, -2.3], ["N", -0.18, -16.03, -0.05], ["N", 2.49, -13.57, 0.25], ["N", 4.57, -11.27, -0.06], ["N", -4.6, -15.89, -0.01], ["N", -4.72, -6.86, -4.41], ["N", 4.6, -13.53, 2.5], ["N", 6.81, -11.34, 2.22], ["N", -2.28, -15.89, 2.33], ["N", -2.3, -9.2, -4.55], ["N", 0.09, -6.83, -4.59], ["N", 2.25, -4.38, -4.59], ["N", -6.86, -9.06, -4.78], ["N", -2.25, -11.37, -2.14], ["N", 0.03, -9.13, -2.3], ["N", 2.29, -6.77, -2.2], ["N", -6.87, -11.42, -2.45], ["N", -2.41, -13.63, 0.02], ["N", 0.08, -11.29, 0.01], ["N", 2.32, -9.1, -0.03], ["N", 4.55, -6.87, -0.04], ["N", -4.4, -11.36, 0.01], ["N", 0.04, -13.63, 2.37], ["N", 2.33, -11.39, 2.16], ["N", 4.54, -9.08, 2.3], ["N", -4.58, -13.62, 2.3], ["N", -6.9, -6.85, -2.46], ["N", -4.47, -4.72, -2.3], ["N", 4.42, -11.36, 4.58], ["N", -4.62, -15.77, 4.59], ["N", -4.44, -9.1, -2.29], ["N", -2.23, -6.85, -2.17], ["N", -0.02, -4.62, -2.3], ["N", -9.03, -9.08, -2.49], ["N", -2.23, -9.11, 0.0], ["N", 0.02, -6.77, -0.03], ["N", 2.14, -4.63, -0.18], ["N", -6.64, -9.23, 0.12], ["N", -2.19, -11.36, 2.3], ["N", 0.05, -9.08, 2.3], ["N", 2.29, -6.87, 2.22], ["N", -6.61, -11.37, 2.21], ["N", -2.4, -13.63, 4.56], ["N", 0.02, -11.17, 4.57], ["N", 2.28, -8.88, 4.38], ["N", 4.55, -6.93, 4.41], ["N", 0.16, -18.13, -6.88], ["N", -6.83, -4.38, -0.01], ["N", 6.81, -18.4, -4.44], ["N", 9.13, -16.02, -4.62], ["N", 0.15, -20.43, -4.61], ["N", -4.46, -6.86, -0.01], ["N", -2.32, -4.56, -0.02], ["N", -0.23, -2.23, 0.13], ["N", -9.27, -6.65, -0.03], ["N", -4.57, -9.09, 2.32], ["N", -2.3, -6.82, 2.27], ["N", -0.17, -4.5, 2.27], ["N", -4.64, -15.71, -8.97], ["N", 2.31, -15.89, -6.88], ["N", 4.53, -13.59, -7.04], ["N", 6.58, -11.29, -6.88], ["N", -2.3, -15.72, -6.99], ["N", 2.36, -18.16, -4.6], ["N", 4.52, -16.0, -4.65], ["N", 7.01, -13.66, -4.79], ["N", -2.31, -13.61, -9.08], ["N", -0.06, -11.42, -9.33], ["N", 2.22, -9.06, -9.29], ["N", 4.52, -6.77, -9.19], ["N", -4.56, -11.31, -9.38], ["N", -0.04, -13.76, -6.92], ["Cu", 7.04, -15.45, -3.94], ["Cu", 9.09, -14.03, -4.06], ["Cu", -2.38, -19.11, -5.83], ["Cu", 5.03, -14.05, -4.33], ["Cu", 6.29, -11.58, -4.94], ["Cu", 7.04, -12.85, -3.09], ["Cu", -0.75, -11.34, -6.05], ["Cu", 1.36, -9.99, -6.82], ["Cu", -3.17, -16.67, -4.61], ["Cu", 2.64, -14.24, -1.59], ["Cu", 2.67, -16.2, 0.6], ["Cu", 5.68, -13.64, -1.09], ["Cu", -4.13, -11.27, -6.34], ["Cu", -2.61, -11.34, -4.15], ["Cu", 2.13, -7.44, -5.27], ["Cu", 0.86, -14.48, 0.04], ["Cu", 4.42, -14.54, 0.91], ["Cu", 0.28, -13.98, 4.58], ["Cu", 2.34, -11.72, 4.94], ["Cu", -7.18, -9.55, -1.75], ["Cu", 1.08, -2.21, -1.19], ["Cu", -7.3, -11.28, 0.35], ["Cu", -3.41, -18.12, -8.02], ["Cu", 2.18, -3.24, 1.06], ["Cu", -7.9, -7.89, -0.07], ["Zr", 6.83, -13.54, -6.85], ["Zr", 2.44, -20.46, -4.71], ["Zr", 4.69, -18.14, -4.69], ["Zr", -0.1, -13.63, -9.17], ["Zr", 2.16, -11.36, -9.16], ["Zr", 4.5, -9.04, -9.12], ["Zr", -0.21, -15.97, -6.82], ["Zr", 2.22, -13.65, -6.94], ["Zr", 4.49, -11.26, -6.9], ["Zr", 0.05, -18.16, -4.59], ["Zr", 2.35, -15.74, -4.61], ["Zr", 0.05, -20.45, -2.32], ["Zr", 2.36, -18.19, -2.26], ["Zr", 4.65, -15.86, -2.31], ["Zr", -4.55, -13.55, -9.19], ["Zr", -2.3, -11.4, -9.23], ["Zr", -0.04, -9.16, -9.12], ["Zr", 2.19, -6.84, -9.12], ["Zr", -4.52, -15.94, -6.82], ["Zr", -2.33, -13.51, -6.81], ["Zr", 4.54, -6.76, -6.86], ["Zr", -0.11, -13.65, -4.61], ["Zr", 2.28, -11.49, -4.6], ["Zr", 4.43, -8.98, -4.65], ["Zr", -2.27, -18.11, -2.33], ["Zr", 0.06, -15.81, -2.28], ["Zr", 4.59, -11.52, -2.44], ["Zr", 0.12, -18.19, -0.04], ["Zr", 6.79, -11.39, 0.02], ["Zr", -2.35, -9.13, -6.79], ["Zr", -0.07, -6.78, -6.79], ["Zr", 2.25, -4.48, -6.94], ["Zr", -4.52, -13.5, -4.61], ["Zr", -0.05, -9.06, -4.57], ["Zr", -4.59, -15.87, -2.35], ["Zr", -2.31, -13.63, -2.33], ["Zr", 0.05, -11.47, -2.26], ["Zr", 2.27, -9.04, -2.31], ["Zr", 4.49, -6.76, -2.34], ["Zr", -2.33, -15.83, 0.04], ["Zr", 2.35, -11.55, -0.08], ["Zr", 4.56, -9.11, -0.02], ["Zr", -2.31, -18.13, 2.32], ["Zr", 0.0, -15.91, 2.28], ["Zr", 2.25, -13.68, 2.38], ["Zr", 4.56, -11.38, 2.42], ["Zr", -6.92, -11.31, -4.66], ["Zr", -4.54, -9.08, -4.56], ["Zr", -0.04, -4.57, -4.53], ["Zr", -4.69, -11.31, -2.21], ["Zr", -2.22, -9.07, -2.36], ["Zr", 0.03, -6.84, -2.36], ["Zr", 2.26, -4.49, -2.35], ["Zr", -4.63, -13.55, 0.0], ["Zr", -2.15, -11.43, 0.05], ["Zr", 0.05, -9.07, -0.03], ["Zr", 2.3, -6.72, 0.03], ["Zr", -4.6, -15.91, 2.37], ["Zr", -2.17, -13.63, 2.33], ["Zr", 0.09, -11.43, 2.33], ["Zr", 2.29, -9.14, 2.26], ["Zr", 4.52, -6.7, 2.23], ["Zr", -2.18, -15.94, 4.58], ["Zr", 4.46, -9.12, 4.63], ["Zr", -4.78, -6.93, -2.26], ["Zr", -2.28, -4.61, -2.31], ["Zr", -4.58, -9.13, 0.0], ["Zr", -2.25, -6.85, 0.01], ["Zr", -0.01, -4.48, -0.02], ["Zr", -4.51, -11.35, 2.29], ["Zr", -2.19, -9.1, 2.3], ["Zr", 0.07, -6.74, 2.24], ["Zr", -4.67, -13.56, 4.63], ["Zr", -2.17, -11.37, 4.55], ["Zr", 0.17, -9.01, 4.62], ["Zr", -4.69, -4.66, -0.1], ["Zr", -2.41, -2.24, -0.12], ["Zr", -4.59, -15.89, 6.84], ["Zr", -6.89, -9.06, 2.23]]}, "notes_on_the_results": {"doubts": ["In the relaxation up to 11% of a cell's atoms on sites moved by over 0.6 Å, so the lattice has partly rebuilt itself, and the name says only how it began.", "A relaxation stopped early, with forces of up to 0.22 eV/Å and pressures of up to 0.2 GPa."]}, "run_times": ["relaxations with the learned potential PET-MAD, and not DFT, 4 runs (208 atoms): 28 to 194 s each on 4 vCPUs (AMD EPYC).", "PBEsol relaxation, in VASP, 8 runs (208 atoms): 1,912 to 15,803 s each on 32 vCPUs (AMD EPYC, Intel Xeon).", "r²SCAN single point with optical matrix elements, in VASP, 6 runs (208 atoms): 1,809 to 5,150 s each on 32 vCPUs (AMD EPYC, Intel Xeon).", "PBEsol single point with optical matrix elements, in VASP, 6 runs (208 atoms): 1,784 to 6,303 s each on 32 vCPUs (AMD EPYC, Intel Xeon).", "LDA single point with optical matrix elements, in VASP, 6 runs (208 atoms): 1,789 to 6,173 s each on 32 vCPUs (AMD EPYC, Intel Xeon)."]}